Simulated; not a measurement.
{"material": "ZnO with In on 8.33% of the cation sites and compensating vacancies on 4.17% of the cation sites, stress-free", "series": ["ZnO with 4 X on cation sites and 2 cation vacancies, in a cell of 48 formula units, stress-free: the element X changes", "ZnO with 2n In on cation sites and n cation vacancies, in a cell of 48 formula units, stress-free: the number n changes"], "method": "Plane-wave PAW DFT in our DFT code, with static nuclei, in a neutral periodic cell of 48 formula units, Zn42In4O48. Structures were searched with the learned potential PET-MAD, which also proposed the steps, and relaxed on r²SCAN+rVV10's forces at the k-point (¼, ¼, ¼). Values in r²SCAN, PBEsol and LDA are each relaxed again in that functional, on its own lattice, and HSE06's are single points on the r²SCAN+rVV10 structures. Energies, gaps and charges are taken on four k-points that include Γ, after a search for lower electronic states, which also tries spin in the main method, and in the others if the gap is narrow. A gap is between the last filled and the first empty level there, a defect's included. The smooth cutoff is centred at 570 eV, or 510 eV in HSE06. The cell's size and c/a are free, and it keeps its hexagonal shape. The cations are in one fixed quasi-random arrangement. Coordinations are Hoppe's effective ones, with their weighted bond lengths. The dopants' and vacancies' sites aren't searched again in the reversed state, so it can differ in energy. Uniform reversal is a climbing elastic band on which the columns of atoms along c are held in step. The atoms are otherwise free. A barrier is its top over the starting state. That top wasn't tested for a second unstable direction, so a lower way may lie beside it. The polarisation is half the charge that a reversal moves along c, by Berry phases. Those phases, and the images' and the reversed state's energies, are at (¼, ¼, ¼). The steepest slope is the field along c at which the band's own path would run downhill throughout. Nothing is relaxed in a field, so it only estimates the intrinsic coercive field. Real films switch by nuclei and moving walls, at lower fields. The free path holds no atoms, and its barrier depends on the cell's size. It was searched with PET-MAD, on which its way between the saddles rests. The other methods have only the saddle that is highest in the main one.", "known_errors": ["The checks against measurements give mean differences, for r²SCAN+rVV10 unless another method is named. Our marks were set beforehand. A value's is in brackets, and changes between compositions or stresses have to be within 50% of their size, with 80% going the right way.", "The polarisation, against the remanent one of AlScN, AlBN, AlYN, AlGdN, GaScN and ZnMgO films: 7% off on 15 values (mark 10%); the changes are 37% off; 6 of 6 go the right way. This met our marks.", "The steepest slope of a uniform reversal's energy against its polarisation, in stress-free cells, against alloy films' coercive fields: 4.0 times as large on 9 values (mark 50%). This missed our marks. In clamped AlScN it's 6 times. Films switch by nuclei and moving walls.", "That slope's relative changes, against those of coercive fields: the changes are 39% off; 12 of 14 go the right way. This met our marks.", "Barriers have no measured values. Other dopants weren't checked, nor the effects of vacancies.", "VASP's r²SCAN+rVV10 differs by 1% on 6 barriers (of 228 meV per formula unit on average).", "In undoped crystals, on 24 barriers (of 409 meV per formula unit on average), the differences from the RPA are 3% for r²SCAN+rVV10, 4% for r²SCAN, 8% for PBEsol, 4% for LDA and 2% for HSE06.", "The free path is searched twice, the second time harder, and the lower sound one is kept. ", "Our DFT code warns that the Berry phases' mesh is coarse, but 2×2×4 k-points changed 7 polarisations by 0.2% at most.", "Another quasi-random arrangement of the dopants changed 12 uniform barriers by 4% on average, and 19 meV per formula unit at most."], "starting_state": {"r²SCAN+rVV10": {"a_A": 3.267, "c_A": 5.159, "c_over_a": 1.579, "mean_u": 0.3928, "least_and_most_buckling_of_a_column_A": [0.1, 0.61], "volume_per_cation_site_A3": 23.85, "by_element": {"Zn": {"coordination": 4.0, "bond_A": 1.968, "bader_charge_e": 1.29}, "In": {"coordination": 4.2, "bond_A": 2.081, "bader_charge_e": 1.86}, "O": {"coordination": 3.8, "bond_A": 1.975, "bader_charge_e": -1.28}}}, "gap_eV": {"r²SCAN+rVV10": 1.06, "HSE06": 2.34}}, "uniform_reversal": {"by the layered hexagonal structure": {"motion": "Each buckled layer flattens, and buckles the other way.", "barrier_meV_per_formula_unit": {"r²SCAN+rVV10": 67.4, "r²SCAN": 76.9, "PBEsol": 80.6, "LDA": 81.6, "HSE06": 87.4}, "polarisation_uC_per_cm2": {"r²SCAN+rVV10": 77.2, "r²SCAN": 77.5, "PBEsol": 78.6, "LDA": 80.4}, "steepest_slope_as_a_field_there_and_back_MV_per_cm": {"r²SCAN+rVV10": [11.6, 11.8], "r²SCAN": [12.9, 13.1], "PBEsol": [13.1, 13.3], "LDA": [13.5, 13.8]}, "reversed_state's_energy_meV_per_formula_unit": {"r²SCAN+rVV10": -4.2, "r²SCAN": -4.7, "PBEsol": -4.5, "LDA": -4.5}, "r²SCAN+rVV10": {"anions'_mean_travel_against_the_cations_A": 1.153, "effective_charge_of_an_anion_over_that_travel_e": -1.99, "images": {"charge_switched_uC_per_cm2": [0.0, 5.7, 12.6, 21.5, 34.1, 52.2, 77.9, 103.6, 121.3, 133.6, 142.6, 149.1, 154.4], "energy_meV_per_formula_unit": [0.0, 4.1, 14.8, 30.2, 47.5, 62.1, 67.8, 60.7, 43.9, 25.3, 9.5, -0.6, -4.2], "largest_force_left_eV_per_A": 0.04}}, "top": {"r²SCAN+rVV10": {"a_A": 3.436, "c_A": 4.482, "c_over_a": 1.304, "mean_u": 0.5034, "least_and_most_buckling_of_a_column_A": [-0.15, 0.03], "volume_per_cation_site_A3": 22.91, "by_element": {"Zn": {"coordination": 4.3, "bond_A": 2.018, "bader_charge_e": 1.31}, "In": {"coordination": 4.7, "bond_A": 2.097, "bader_charge_e": 1.88}, "O": {"coordination": 4.2, "bond_A": 2.026, "bader_charge_e": -1.3}}}, "gap_eV": {"r²SCAN+rVV10": 1.28, "HSE06": 2.58}}}}, "lowest_free_path_found": {"search": "PET-MAD relaxed 10 paths, towards 1 reversed state. The one that was kept, by its r²SCAN+rVV10 top, began as the route by the layered hexagonal structure, taken by single columns. It has 19 high summits in PET-MAD, of which r²SCAN+rVV10 refined 1.", "barrier_meV_per_formula_unit": {"r²SCAN+rVV10": 46.6, "r²SCAN": 42.1, "PBEsol": 40.3, "LDA": 46.7, "HSE06": 36.1}, "r²SCAN+rVV10": {"barrier_eV_per_cell": 2.24, "barrier_over_the_lowest_uniform_one": 0.69, "columns_at_the_top": {"under a fifth of the way": 7, "on their way": 3, "over four fifths of the way": 14}}, "top": {"r²SCAN+rVV10": {"a_A": 3.285, "c_A": 5.195, "c_over_a": 1.581, "mean_u": 0.5332, "least_and_most_buckling_of_a_column_A": [-0.64, 0.64], "volume_per_cation_site_A3": 24.28, "by_element": {"Zn": {"coordination": 3.9, "bond_A": 1.965, "bader_charge_e": 1.29}, "In": {"coordination": 4.2, "bond_A": 2.071, "bader_charge_e": 1.86}, "O": {"coordination": 3.8, "bond_A": 1.973, "bader_charge_e": -1.28}}}, "gap_eV": {"r²SCAN+rVV10": 1.06, "HSE06": 2.36}}}, "changes": {"from": "ZnO, stress-free", "the barrier to uniform reversal by the layered hexagonal structure, in meV per formula unit": {"r²SCAN+rVV10": -40.2, "r²SCAN": -41.9, "PBEsol": -41.1, "LDA": -42.8, "HSE06": -43.8, "methods_agree_on_the_sign": "yes"}, "the barrier on the lowest free path found, in meV per formula unit": {"r²SCAN+rVV10": -20.3, "r²SCAN": -19.8, "PBEsol": -19.5, "LDA": -20.5, "HSE06": -19.6, "methods_agree_on_the_sign": "yes"}, "the polarisation that reverses by the layered hexagonal structure, in μC/cm²": {"r²SCAN+rVV10": -8.2, "r²SCAN": -7.4, "PBEsol": -7.0, "LDA": -7.9, "methods_agree_on_the_sign": "yes"}}, "r²SCAN+rVV10_structure_at_the_top_by_the_layered_hexagonal_structure": {"cell_A": [[10.309, 0.0, 0.0], [0.0, 11.903, 0.0], [0.0, 0.0, 8.964]], "fractional_positions": {"Zn": "0.9982 0.0012 0.9702; 0.1659 0.2505 0.9694; 0.0008 0.1671 0.2198; 0.1611 0.4162 0.2115; 0.9957 0.0012 0.4730; 0.1630 0.2510 0.4738; 0.0004 0.1674 0.7239; 0.1658 0.4178 0.7282; 0.9982 0.5007 0.9709; 0.1651 0.7479 0.9688; 0.9977 0.6652 0.2197; 0.1607 0.9166 0.2118; 0.9988 0.5004 0.4722; 0.1594 0.7493 0.4719; 0.9987 0.6660 0.7238; 0.1621 0.9153 0.7302; 0.3362 0.9991 0.9689; 0.5028 0.2530 0.0006; 0.3285 0.1676 0.2133; 0.5060 0.2484 0.4457; 0.3342 0.1678 0.7311; 0.3355 0.5044 0.9822; 0.4951 0.7526 0.9578; 0.3268 0.6789 0.2274; 0.5030 0.9178 0.2306; 0.3357 0.6745 0.7071; 0.5074 0.9094 0.7068; 0.6650 0.9995 0.9703; 0.8334 0.2493 0.9706; 0.6729 0.1620 0.2197; 0.8373 0.4121 0.2207; 0.6739 0.0022 0.4717; 0.8358 0.2476 0.4742; 0.6686 0.1632 0.7246; 0.8370 0.4159 0.7255; 0.6651 0.4979 0.9947; 0.8298 0.7487 0.9669; 0.8364 0.9179 0.2184; 0.6759 0.4918 0.4570; 0.8361 0.7509 0.4797; 0.6629 0.6679 0.7117; 0.8341 0.9162 0.7253", "In": "0.3315 0.0012 0.4725; 0.5058 0.4129 0.7288; 0.3401 0.4995 0.4490; 0.6558 0.6723 0.2394", "O": "0.9996 0.0026 0.2208; 0.1651 0.2512 0.2210; 0.0018 0.1652 0.4739; 0.1630 0.4144 0.4743; 0.9994 0.0014 0.7242; 0.1673 0.2506 0.7241; 0.0008 0.1670 0.9717; 0.1674 0.4172 0.9688; 0.9985 0.5001 0.2217; 0.1579 0.7542 0.2192; 0.9980 0.6646 0.4729; 0.1571 0.9146 0.4736; 0.0014 0.5007 0.7236; 0.1631 0.7513 0.7238; 0.9972 0.6664 0.9722; 0.1674 0.9185 0.9705; 0.3278 0.9993 0.2279; 0.5008 0.2294 0.2235; 0.3320 0.1762 0.4756; 0.5099 0.4111 0.4889; 0.3324 0.9980 0.7169; 0.5019 0.2397 0.7247; 0.3324 0.1661 0.9714; 0.4982 0.4164 0.9630; 0.3145 0.5123 0.2211; 0.4874 0.7579 0.2082; 0.3220 0.6699 0.4736; 0.5087 0.9266 0.4703; 0.3306 0.5034 0.7200; 0.5020 0.7489 0.7402; 0.3286 0.6670 0.9667; 0.4989 0.9213 0.9712; 0.6709 0.9969 0.2199; 0.8358 0.2477 0.2225; 0.6713 0.1671 0.4744; 0.8400 0.4110 0.4763; 0.6691 0.9980 0.7243; 0.8341 0.2491 0.7242; 0.6681 0.1669 0.9719; 0.8340 0.4149 0.9715; 0.6783 0.4991 0.2242; 0.8366 0.7542 0.2223; 0.6820 0.6562 0.4713; 0.8354 0.9156 0.4744; 0.6768 0.5038 0.7273; 0.8321 0.7498 0.7252; 0.6649 0.6656 0.9799; 0.8339 0.9161 0.9710"}}, "run_times": ["one route's r²SCAN+rVV10 relaxations and elastic bands in our DFT code, with starts and steps from PET-MAD (94 atoms): 709 s on 8 vCPUs (AMD EPYC 9755).", "a search for paths with PET-MAD, and its r²SCAN+rVV10 saddles in our DFT code, 2 runs (94 atoms): 1,886 to 3,393 s each on 16 vCPUs (Intel Xeon 6975P-C).", "r²SCAN+rVV10 single points in our DFT code, with a search for lower electronic states and Bader charges (94 atoms): 780 s on 8 vCPUs (AMD EPYC 9755).", "the phases, bands and saddle relaxed again in r²SCAN, in our DFT code, with steps from PET-MAD (94 atoms): 771 s on 8 vCPUs (AMD EPYC 9755).", "r²SCAN single points in our DFT code, with a search for lower electronic states (94 atoms): 190 s on 8 vCPUs (AMD EPYC 9755).", "the phases, bands and saddle relaxed again in PBEsol, in our DFT code, with steps from PET-MAD (94 atoms): 509 s on 8 vCPUs (AMD EPYC 9755).", "PBEsol single points in our DFT code, with a search for lower electronic states (94 atoms): 484 s on 8 vCPUs (AMD EPYC 9755).", "the phases, bands and saddle relaxed again in LDA, in our DFT code, with steps from PET-MAD (94 atoms): 404 s on 8 vCPUs (AMD EPYC 9755).", "LDA single points in our DFT code, with a search for lower electronic states (94 atoms): 355 s on 8 vCPUs (AMD EPYC 9755).", "HSE06 single points in our DFT code, with a search for lower electronic states (94 atoms): 44 s on one H100.", "r²SCAN+rVV10 single points in our DFT code, with a search for lower electronic states and Berry phases (94 atoms): 212 s on 8 vCPUs (AMD EPYC 9755).", "r²SCAN single points in our DFT code, with a search for lower electronic states and Berry phases (94 atoms): 182 s on 8 vCPUs (AMD EPYC 9755).", "PBEsol single points in our DFT code, with a search for lower electronic states and Berry phases (94 atoms): 136 s on 8 vCPUs (AMD EPYC 9755).", "LDA single points in our DFT code, with a search for lower electronic states and Berry phases (94 atoms): 156 s on 8 vCPUs (AMD EPYC 9755)."]}